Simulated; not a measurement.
{"step": "CH2NCH* → CH2N* + CH*", "face": "TaSi₂(10-12)", "about": "Part of a network of reactions for the thermal atomic layer deposition of TaSi2 on itself. The slab was cut from the crystal at rev-vdW-DF2's lattice (a = 4.800, c = 6.586 Å), and is 7.6 Å thick, with its lowest 52% of atoms held and Si outermost. In rev-vdW-DF2 it had the lowest surface energy of 24 endings of 6 low-index faces that aren't polar, each in its smallest cell, at chemical potentials midway between those of the film's equilibria with its two neighbouring solids. In rev-vdW-DF2's tests of this slab with Cl, CO and an adatom, a finer k-mesh than the energies' moved an energy of adsorption by up to 0.009 eV (0.6%), a wider cell (where the site was the same) by 0.01 eV (0.7%), and more held layers by 0.06 eV (3.8%), where the percentages are of those energies' mean size.", "method": "Plane-wave PAW DFT in our DFT code. rev-vdW-DF2 made the structures and vibrations, from starts that learned potentials proposed, and r²SCAN+rVV10, optB88-vdW and RPBE are single points on those structures. optB88-vdW is close kin to rev-vdW-DF2, so their agreement shows little, and RPBE has no dispersion, so it binds large fragments too weakly. A star marks what is adsorbed. Each fragment is alone in its cell on a clean face, where a film that grows is crowded and rough. Energies are electronic, with no zero-point energy unless they say so. The slab is Ta27Si60, with its lowest 45 atoms held, in a cell of 1.53 nm² by 22.5 Å, with a dipole correction. Its k-mesh is 2×2 shifted for structures and 3×3 shifted for energies, which are extrapolated from a Gaussian smearing of 0.2 eV. Each energy had a search for lower electronic states. rev-vdW-DF2's also tested for a magnet, and the other methods have spin only where it found one. Wavenumbers are with the slab held still, so by the reduced mass the stretch of a bond to one of its atoms is too low, by up to about half where that atom is much the lighter. Reactants and products are each at their lowest found, and apart, from runs that aren't among those timed here. Atoms count as bonded within 1.22 times the sum of their covalent radii plus 0.1 Å, and hollows of different stacking aren't told apart.", "search": "The learned potential PET-MAD began 18 scans and 40 guesses with the bonds half made, and refined the lowest, which it also tried at 24 other places. Another learned potential climbed from 32 copies of the lowest tops. A second search began from a low pose of CH2NCH* that DFT had relaxed, and DFT also tried pulling that apart. DFT tried 2 of the lowest paths, and a lower one may exist. Moves between sites and conformers are taken to be faster than the step. One calculator jumped between all these structures, which is the likely cause of any warning on its trajectory's energy.", "known_errors": ["Against 15 barriers of small molecules on Ru, Rh, Ir and NiAl, derived from measurements (three are those of functionals that match molecular beams, one of them RPBE), the mean absolute error was 0.41 eV (46% of the mean size) in rev-vdW-DF2, 0.50 (55%) in r²SCAN+rVV10, 0.35 (39%) in optB88-vdW and 0.16 (18%) in RPBE. On average rev-vdW-DF2 put the 7 from the gas 0.56 eV (77%) too low, the 5 splittings on the surface 0.29 eV (31%) too low and the 3 recombinations 0.28 eV (22%) too high. In rev-vdW-DF2, 29 differences between them of over 0.2 eV (0.87 on average) were 58% off, and 86% had the right sign. So rev-vdW-DF2 missed our pass mark (0.2 eV and 25%, with differences under 50% off and 85% right in sign). RPBE met it. Trends between faces are barely tested. No measured case had a halogen, a precursor or a large ligand, or was on Mo or a silicide.", "A random 162 steps were searched again on PET-MAD alone, about three times as hard and from another seed. In rev-vdW-DF2 its top was over 0.1 eV lower (about 14% of a typical barrier) in 24, and that much higher in 11. Only 10 of the lower ones were converged saddles that lead to the products, and those were at most 0.5 eV lower.", "As a test of the program alone, VASP made r²SCAN+rVV10 single points on the same structures for 1099 steps of smaller fragments without spin. Its barriers differed from our DFT code's by a mean 0.004 eV (0.6% of their mean size), and by at most 0.03."], "outcome": "The top is a saddle that was converged on DFT's forces, with a negative curvature along its mode. DFT relaxations from its two sides gave the structures before and after it. Those could stop at 0.05 eV/Å, so either may be a shelf and no true minimum.", "top_above_the_reactants_eV": {"rev-vdW-DF2": 1.02, "r²SCAN+rVV10": 1.04, "optB88-vdW": 1.01, "RPBE": 1.05, "range": "0.04 eV, 4% of their mean size (0.03 eV without RPBE)"}, "reaction_energy_eV": {"rev-vdW-DF2": -0.69, "r²SCAN+rVV10": -0.76, "optB88-vdW": -0.73, "RPBE": -0.62, "range": "0.14 eV, 20% of their mean size (0.07 eV without RPBE)", "signs": "agree"}, "rates": {"about": "By transition-state theory, at kT/h over the highest in free energy of the top and the two sides, with no tunnelling, diffusion or count of equivalent paths. Where two fragments meet, a constant is per site, and is to be multiplied by both coverages. The adsorbate's atoms vibrate harmonically on a rigid slab, with imaginary modes and those under 50 cm⁻¹ raised to that, which understates the entropy of what is loosely bound.", "°C": [200, 300, 400], "forward": {"rev-vdW-DF2_zero_point_change_to_the_top_eV": -0.08, "rev-vdW-DF2_prefactor_over_the_top_at_300_°C_per_s": "1.1e+13", "log10_rate_constant_per_s": {"rev-vdW-DF2": [3.0, 4.8, 6.1], "r²SCAN+rVV10": [2.7, 4.6, 5.9], "optB88-vdW": [3.1, 4.9, 6.2], "RPBE": [2.6, 4.5, 5.8], "range": [0.5, 0.4, 0.4], "range_without_RPBE": [0.4, 0.3, 0.3]}}, "backward": {"rev-vdW-DF2_zero_point_change_to_the_top_eV": -0.02, "rev-vdW-DF2_prefactor_over_the_top_at_300_°C_per_s": "6.7e+12", "log10_rate_constant_per_s": {"rev-vdW-DF2": [-5.2, -2.0, 0.2], "r²SCAN+rVV10": [-6.1, -2.8, -0.5], "optB88-vdW": [-5.4, -2.2, 0.0], "RPBE": [-4.7, -1.6, 0.5], "range": [1.4, 1.2, 1.0], "range_without_RPBE": [0.9, 0.8, 0.7]}}}, "in_rev-vdW-DF2": {"apart": {"CH2NCH*": "C to 1 Si and 1 Ta; N to 2 Ta; C to 1 Si", "CH2N*": "C to 1 Ta; N to 1 Si and 2 Ta", "CH*": "C to 2 Si and 1 Ta"}, "along_the_path": {"before": {"eV_against_the_top_on_the_structures_mesh": -0.7, "parting_C1–N3_Å": 1.41, "bonded": "C to 1 Si and 1 Ta; N to 2 Ta; C to 1 Si"}, "top": {"eV_against_the_top_on_the_structures_mesh": 0.0, "parting_C1–N3_Å": 1.85, "bonded": "C to 2 Si and 1 Ta; N to 2 Ta; C to 1 Si"}, "after": {"eV_against_the_top_on_the_structures_mesh": -1.51, "parting_C1–N3_Å": 2.83, "bonded": "C to 2 Si and 1 Ta; N to 2 Ta; C to 1 Si"}}, "at_the_top": {"bonds_to_the_slab_Å": {"C1–Si(s)": [1.9, 2.13], "C1–Ta(s)": [2.28], "N3–Ta(s)": [2.14, 2.19], "C4–Si(s)": [1.95]}, "own_bonds_Å": {"C1–H2": 1.09, "C1–N3": 1.85, "N3–C4": 1.47, "C4–H5": 1.1, "C4–H6": 1.1}, "bader_charge_e": -2.37, "bader_charges_e": {"C1": -1.18, "H2": 0.1, "N3": -1.06, "C4": -0.28, "H5": 0.03, "H6": 0.03}, "work_function_eV": {"clean": 4.94, "with_it": 4.58}, "d_band_centre_of_the_bonded_atoms_when_clean_eV": 0.59, "largest_move_of_a_slab_atom_Å": 1.2, "wavenumbers_cm-1": "575i 191 280 337 408 491 513 614 674 744 941 960 1132 1137 1392 2902 2959 3053", "structure_Å": "C1 0.00 0.00 0.29; H2 0.09 0.00 1.38; N3 0.83 -1.64 0.05; C4 0.28 -2.57 1.05; H5 -0.36 -2.06 1.78; H6 1.07 -3.11 1.59; Ta(s) -0.39 -1.16 -1.63; Si(s) 0.61 1.53 -0.65; Si(s) -2.12 0.06 0.05; Ta(s) 2.58 -2.19 -1.14; Si(s) -0.85 -3.70 -0.07"}}, "doubts": ["Some of these results are doubtful; see the notes after them."], "notes_on_the_results": {"doubts": ["CH2NCH* moves an atom of the slab by 1.05 Å, so it doesn't simply lie on the face as that was cut.", "CH2N* moves an atom of the slab by 0.82 Å, so it doesn't simply lie on the face as that was cut.", "The top moves an atom of the slab by 1.2 Å, so it doesn't simply lie on the face as that was cut."]}, "run_times": ["a search for a fragment's poses with the learned potential PET-MAD (93 atoms): 412 s on 16 vCPUs (AMD EPYC).", "a search for a step's saddles with the learned potential PET-MAD, 2 runs (93 atoms): 406 to 499 s each on 16 vCPUs (AMD EPYC, Intel Xeon).", "rev-vdW-DF2 search for a saddle and its ends in our DFT code, with the learned potential PET-MAD choosing the steps, 3 runs (93 atoms): 663 to 936 s each on 16 vCPUs (AMD EPYC).", "rev-vdW-DF2 relaxation of a slab in our DFT code (87 atoms): 36 s on 16 vCPUs (AMD EPYC).", "rev-vdW-DF2 single point on a slab in our DFT code, with a search for lower electronic states, 3 runs (87 to 93 atoms): 24 to 308 s each on 16 vCPUs (AMD EPYC).", "r²SCAN+rVV10 single point on a slab in our DFT code, with a search for lower electronic states, 2 runs (87 to 93 atoms): 109 to 195 s each on 16 vCPUs (AMD EPYC).", "optB88-vdW single point on a slab in our DFT code, with a search for lower electronic states, 2 runs (87 to 93 atoms): 45 to 68 s each on 16 vCPUs (AMD EPYC).", "RPBE single point on a slab in our DFT code, with a search for lower electronic states, 2 runs (87 to 93 atoms): 39 to 63 s each on 16 vCPUs (AMD EPYC).", "searches for saddles and their ends with a learned potential, and not DFT (93 atoms): 6 s on one shared H100.", "rev-vdW-DF2 force constants of an adsorbate by finite differences in our DFT code (93 atoms): 1,040 s on 16 vCPUs (AMD EPYC)."]}